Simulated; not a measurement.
{"formula": "PbSe2", "space_group": "Pa-3", "property": "point defect", "of": {"defect": "Se vacancy"}, "method": {"name": "DD-RSH-CAM supercell at one k-point, with the atoms held where r²SCAN+rVV10 left them after a search in PBEsol, and corrected for its size", "program": "VASP 6.6.1, with our DFT code for the band gap and the permittivities, and pydefect 0.10.1 for the correction", "known_error": "Seven anion vacancies' levels were 0.2 eV from measured ones on average."}, "notes": ["Charges from +4 to 0 were calculated, in a supercell of 48 atoms whose images lie 12.4 Å apart. There, at one mean-value k-point, away from Γ, VASP relaxed five defect structures with PBEsol, and then, with r²SCAN+rVV10, the best at each charge that the defect held. A relaxation stops, often at its first step in the second functional, once it is predicted to gain under 4 meV more in the first or 8 meV in the second, and that gain is counted. One that runs out of steps may have up to 50 meV left. The size correction (after Kumagai and Oba) uses a static permittivity of 24.", "The remaining notes are on the crystal's structure and ground state.", "The ground state's two gaps alone don't show whether spin–orbit coupling has inverted the bands.", "Without spin–orbit coupling, the gap in r²SCAN+rVV10 of a compound of Pb, Bi or Po can be far wider than the real one, as it is in PbTe and Bi₂Te₃.", "With spin–orbit coupling a gap in r²SCAN+rVV10 is usually too narrow, unless the bands are inverted, so it needn't be nearer the real one than the gap without."], "caution": "Some of these results are doubtful; see the notes after them.", "structure": {"cell": {"a": 7.179}, "sites": [["Pb", "4a", 0, 0, 0], ["Se", "8c", 0.4048, 0.4048, 0.4048]], "relaxed_in": "r²SCAN+rVV10", "starting_structure": "a calculated one from the Open Quantum Materials Database"}, "values": {"host_band_gap_eV": 0.9, "stable_charges": [0], "further_charges_may_be_stable": true, "transition_levels": []}, "ground_state": {"method": "r²SCAN+rVV10", "program": "our DFT code", "energy_above_hull_meV_per_atom": 67, "magnetic_order": "none"}, "repeats": [{"of": "the study of a defect in DD-RSH-CAM", "report": ["Our DFT code repeated one DD-RSH-CAM run for each charge that counts, on the structure that was picked from VASP's runs, with its own PAW files. Counting from the valence-band top, it has no level in the gap. VASP's values are in brackets. The gap, the step from the supercell's k-point to the true valence-band top and the permittivity weren't repeated. Our DFT code's orbitals weren't examined, so VASP's runs decide which states count.", "VASP finds no donor level, and the states that our DFT code repeated give none. VASP finds no acceptor level, and the states that our DFT code repeated give none."], "run_times": {"this_calculation": ["Our DFT code, DD-RSH-CAM single point, 2 runs (1 k-point): 6.2 min (48 atoms) and 6.9 min (47 atoms) on 16 vCPUs (AMD EPYC).", "Our DFT code, r²SCAN+rVV10 single point with band energies (12 atoms, 54 k-points, bands at 26 k-points): 20 s on 4 vCPUs (AMD EPYC).", "Together these used 3.5 vCPU-hours."]}}], "notes_on_the_results": {"notes": ["From another starting structure this defect rearranged the whole cell, so a lower form exists, its energies are upper limits, and its levels may be wrong.", "VASP then ran DD-RSH-CAM on one of the defect's structures and on the perfect cell, with the atoms held. Those are the states that were stable in r²SCAN or might become so, and the hybrid hasn't tested any other charge. The valence-band top is the perfect cell's highest level, moved by r²SCAN's step from its k-point to the true top, and the gap of 0.9 eV is DD-RSH-CAM's by our DFT code. These values leave out spin–orbit coupling, which narrows the ground state's gap by 0.44 eV. DD-RSH-CAM's share of exact exchange falls from 100% at short range to 9% at long range, which is the inverse of the crystal's electronic permittivity, and is half way between at 0.4 Å.", "The defect is neutral at every Fermi level, with no level found in the gap. No positive state was found to be stable in the gap. No negative state was found to be stable in the gap.", "Counting from the valence-band top, the study from r²SCAN+rVV10's energies, in HSE06's gap of 0.9 eV, has no level in the gap.", "At a charge of 0, its nearest Se (at first 2.37 Å away) moves about 0.35 Å inwards.", "No run was made at a negative charge, since the search stops where PBEsol shows no level of the defect's own for more electrons, so such a state isn't ruled out.", "The remark that a lower form exists rests on runs at a charge of −2 and −4, beyond the charges that were calculated here. So a further charge may be stable, but that doesn't show a lower form at any of these.", "The remaining notes are on the crystal's structure and ground state.", "Another structure of this formula, one from the Materials Project in space group I4/mcm, lies 37 meV per atom below the crystal."]}, "run_times": {"this_property": ["Our DFT code, r²SCAN DFPT permittivity and Born charges with their ground state (12 atoms, 54 k-points, 432-point k-mesh for the density and further k-points of its own for the field's response): 80 s on 16 vCPUs (AMD EPYC).", "Our DFT code, RPA@r²SCAN dielectric matrix at one q-point with its ground state (12 atoms, 4 k-points, 1,543 empty bands, 150 eV screening cutoff): 45 s on 16 vCPUs (AMD EPYC).", "Our DFT code, DD-RSH-CAM single point (12 atoms, 54 k-points): 61 s on 16 vCPUs (AMD EPYC).", "Our DFT code, DD-RSH-CAM's screened stand-in single point with band energies (12 atoms, 54 k-points, bands at 2 k-points): 68 s on 16 vCPUs (AMD EPYC).", "Our DFT code, r²SCAN single point, 2 runs (12 atoms): 8 s (32 k-points) and 10 s (108 k-points) on 4 vCPUs (AMD EPYC).", "Our DFT code, r²SCAN single point with band energies, 3 runs (12 atoms, 54 k-points): from 10 s (bands at 7 k-points) to 17 s (bands at 36 k-points) on 4 vCPUs (AMD EPYC), summing to 40 s.", "Our DFT code, HSE06 single point with band energies (12 atoms, 54 k-points, bands at 2 k-points): 82 s on 16 vCPUs (AMD EPYC).", "Our DFT code, r²SCAN single point with band energies (12 atoms, 54 k-points, bands at 4 k-points): 8 s on 4 vCPUs (AMD EPYC).", "Our DFT code, r²SCAN DFPT Γ-point phonons, permittivity and Born charges with their ground state (12 atoms, 54 k-points, 6×6×6 k-mesh for the density and further k-points of its own for the field's response): 64 s on 16 vCPUs (AMD EPYC).", "pydefect, finite-size charge corrections, 4 runs: 2 s each on 4 vCPUs (AMD EPYC), summing to 8 s.", "Its runs, timed or not, include those on the perfect crystal, and the semilocal search for the defect's structures."]}}